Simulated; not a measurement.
{"formula": "ThAs", "space_group": "Fm-3m", "property": "optical response and colour of a metal", "method": {"name": "r²SCAN+rVV10", "program": "dft", "known_error": "In our tests on 21 metals, its reflectance near 633 nm missed the measured one by 4 percentage points in the median, but by 19 to 28 in copper, TiN and AuAl₂, and in an earlier test by 38 in VN."}, "notes": ["The spectrum is that of independent particles, without local fields or spin–orbit coupling. The free electrons' damping isn't calculated, but taken as 0.1 eV. The transitions between bands are smeared by 0.1 eV, and their lifetimes, which would smooth peaks and dips, are left out.", "A reflectance is a flat surface's at normal incidence, and the colour is that of its mirror reflection in daylight. They and ε are means over polarisations. The film is free-standing and has that mean ε, and the sunlight is AM1.5G. The sphere is far smaller than the wavelength, and a value for a range is a mean over photon energy. The dip is the lowest clear local minimum from 390 to 750 nm, and its place is only rough.", "The lowest plasmon is taken as the first energy at which ε₁ rises through zero with an ε₂ under 2, or under 5 if that zero is sharp. The strongest peak of energy loss can lie far higher. Over 8 eV ε₁ often grazes zero, so the plasmon can be many eV wide, and another zero could have counted. Its energy hasn't been tested against measurement."], "structure": {"cell": {"a": 5.992}, "sites": [["Th", "4a", 0, 0, 0], ["As", "4b", 0.5, 0.5, 0.5]], "relaxed_in": "r²SCAN+rVV10", "starting_structure": "a measured one from the Crystallography Open Database"}, "values": {"unscreened_plasma_energy_of_free_electrons_eV": 5.39, "lowest_plasmon_eV": 12.41, "interband_onset_eV": null, "reflectance_percent": {"450 nm": 28, "550 nm": 20, "633 nm": 19, "650 nm": 19}, "permittivity_at_633_nm": {"ε1": 2.9, "ε2": 3.8}, "dip_in_reflectance": {"wavelength_nm": 660, "reflectance_percent": 18}, "interband_ε2": {"0.5 eV": 18, "0.75 eV": 8.3, "1 eV": 4.0, "1.25 eV": 2.4, "1.5 eV": 2.4, "2 eV": 3.5, "3 eV": 6.1, "5 eV": 11}, "colour_CIELAB": {"L*": 53, "a*": 3, "b*": -12, "C*": 12}, "sunlight_absorbed_by_an_opaque_piece_percent": 52, "daylight_through_a_10_nm_film_percent": 66, "absorption_of_a_small_sphere_in_water_um2_per_um3": {"400 to 700 nm": 11, "700 to 1350 nm": 20}, "mean_interband_ε2_from_800_to_2500_nm": 6.0}, "ground_state": {"method": "r²SCAN+rVV10", "program": "dft", "energy_above_hull_meV_per_atom": 0, "magnetic_order": "none"}, "notes_on_the_results": {"notes": ["The mean ε₁ first rises through zero at 1.70 eV, but with an ε₂ of 3.4 that is too damped to count as a plasmon. With such a loss a zero counts only if its width is under a fifth of its energy, and this one's width is 0.49 eV. The lowest zero that is sharp, or has little loss, is the plasmon at 12.41 eV.", "Up to 8 eV, the mean ε₂ of the transitions between bands has local peaks of 20 at 0.4 eV, 14 at 4.8 eV and 16 at 7.0 eV. It is already over 1 at 0.3 eV, the lowest energy that is looked at, so no onset is given. A clear window, in which it stays under 1 just above the plasmon, is looked for only where the plasmon lies under 5 eV.", "Between 0.5 and 5 eV, a small sphere of it in water absorbs with its most prominent peak at 1.49 eV, where its cross-section for each volume is 49 μm² per μm³ and ε is −3.5 + 3.2i. The sphere's plasmon needs ε₁ near −3.5 and a small ε₂."]}, "run_times": {"this_property": ["r²SCAN+rVV10 single point with independent-particle optics (2 atoms, 10×10×10 k-mesh, 28 empty bands): 14 s on 4 vCPUs (AMD EPYC)."]}}